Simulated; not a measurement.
{"formula": "GeTe", "space_group": "R3m", "property": "a dopant's or impurity's charge states, levels and formation energy", "of": {"defect": "Rh on Ge's site"}, "series": ["Guests on Ge's site in GeTe (R3m)", "Rh on Ge's site in different crystals"], "results": {"r²SCAN+rVV10": {"method": {"name": "r²SCAN+rVV10 supercell at one k-point, searched from several starting structures in PBEsol, corrected for its size, and set against HSE06's band edges, with the energies of the states that are stable or nearly so from a larger supercell of 100 atoms at four k-points", "program": "VASP 6.6.1 for the supercells and the alignment of the band edges, and our DFT code for the host's permittivities, gap in HSE06 and competing phases, with our own scripts for the search, the relaxations and the size correction", "known_error": "As it's run here, against 33 measured levels of 4d and 5d metals on a site (21 in Si or Ge), this method was 0.18 eV off on average, or 14% of the gap (35% at worst), and mostly too high, where guessing mid-gap is 26% off. Any that it didn't find in the gap (5) count as at its edge. That passed our mark. For impurities of all sorts it missed our pass mark in Ge, since it lacked over a fifth of the levels and it often mistook the change from one guest to another: 29 levels were 24% of the gap off on average, and mostly too high. The tests of the method as it's run here weren't blind: the calculation, and our rules for which values count, were refined after results on those cases had been seen, though nothing was fitted to them. Formation energies were checked only for 8 interstitial 3d metals in Si, and were 0.43 eV (16%) from measured ones on average, and mostly too low.", "formation_energies": "They are VASP's, all raised by 0.04 eV, which is our DFT code's difference from it on single points at a charge of −3, each with its own elements. That is because VASP's PAW files here are lighter."}, "values": {"host_band_gap_in_HSE06_eV": 0.72, "stable_charges": null, "transition_levels": [{"charges": "0/-1", "above_valence_band_eV": null, "below_conduction_band_eV": null}, {"charges": "-1/-3", "above_valence_band_eV": null, "below_conduction_band_eV": null}], "formation_energy_with_fermi_level_at_valence_band_top_eV": {"0": 1.97, "-1": null, "-2": 2.56, "-3": 2.74}, "formation_energy_with_fermi_level_in_mid_gap_eV": null, "growth_for_these_energies": {"favours_the_defect": "most", "chemical_potentials_from_elements_at_0_K_eV": {"Rh": -1.58, "Ge": -0.08}, "in_equilibrium_with": ["elemental Te", "solid Rh₂Ge₃Te₃ from our own calculations"]}, "unpaired_electrons": {"0": 1, "-1": 0, "-3": 0}}, "bader_charges": {"method": "Bader's partition of r²SCAN+rVV10's density in our DFT code, on VASP's structures and spins, in units of e. They are usually much smaller than formal charges.", "by_the_cell's_charge": {"0": {"guest": -0.01, "atom_that_it_replaces": 0.39, "nearest_neighbours": [{"element": "Te", "count": 6, "in_the_perfect_crystal": -0.39}]}, "−3": {"guest": -0.47, "atom_that_it_replaces": 0.39, "nearest_neighbours": [{"element": "Ge", "count": 3, "mean_charge": 0.36, "in_the_perfect_crystal": 0.39}, {"element": "Te", "count": 4, "mean_charge": -0.4, "in_the_perfect_crystal": -0.39}]}}}, "second_code": {"method": "Our DFT code repeated the stable states in r²SCAN+rVV10 as single points on VASP's structures and spins, with its own PAW files and its own energies of the elements. It then searched each for a lower electronic state, with the spin free and the atoms held. The structures, the band edges, any change in a larger supercell and any hydrogen-like estimate are taken from the first calculation, so those aren't checked.", "search_by_charge": {"0": "It found no state more than 0.05 eV lower.", "−3": "It found no state more than 0.05 eV lower."}}}, "HSE06": {"method": {"name": "HSE06 supercell at one k-point, with the atoms relaxed from where r²SCAN+rVV10 left them after a search in PBEsol, and also from where the other hybrid did, and corrected for its size, with r²SCAN+rVV10's changes of energy in a larger supercell of 100 atoms at four k-points", "program": "Our DFT code, after the semilocal runs in VASP 6.6.1, with our own scripts for the search, the relaxations and the size correction", "known_error": "As it's run here, against 33 measured levels of 4d and 5d metals on a site (21 in Si or Ge), this method was 0.12 eV off on average, or 10% of the gap (32% at worst), and mostly too high, where guessing mid-gap is 26% off. Any that it didn't find in the gap (6) count as at its edge. That passed our mark. For impurities of all sorts it missed our pass mark in Ge, since it lacked over a fifth of the levels and it often mistook the change from one guest to another: 30 levels were 24% of the gap off on average, and mostly too high. The tests of the method as it's run here weren't blind: the calculation, and our rules for which values count, were refined after results on those cases had been seen, though nothing was fitted to them."}, "values": {"host_band_gap_eV": 0.72, "stable_charges": null, "transition_levels": [{"charges": "+1/-1", "above_valence_band_eV": null, "below_conduction_band_eV": null}, {"charges": "-1/-2", "above_valence_band_eV": null, "below_conduction_band_eV": null}, {"charges": "-2/-3", "above_valence_band_eV": 0.29, "below_conduction_band_eV": 0.43}], "capture_of_a_carrier": {"charge_before": -2, "captures": "electron", "zero_phonon_line_eV": 0.43, "relaxation_energy_eV": 0.33, "mean_phonon_energy_meV": null, "huang_rhys_factor": null, "classical_barrier_to_nonradiative_capture_eV": null, "emission_peak_if_radiative_eV": null, "emission_width_at_300_K_eV": null}}}, "DD-RSH-CAM": {"method": {"name": "DD-RSH-CAM supercell at one k-point, with the atoms relaxed from where r²SCAN+rVV10 left them after a search in PBEsol, and corrected for its size, with r²SCAN+rVV10's changes of energy in a larger supercell of 100 atoms at four k-points", "program": "Our DFT code, after the semilocal runs in VASP 6.6.1, with our own scripts for the search, the relaxations and the size correction", "known_error": "As it's run here, against 31 measured levels of 4d and 5d metals on a site (21 in Si or Ge), this method was 0.17 eV off on average, or 13% of the gap (32% at worst), and mostly too high, where guessing mid-gap is 25% off. Any that it didn't find in the gap (6) count as at its edge. That passed our mark. It gave no value for 2 more. For impurities of all sorts it missed our pass mark in Ge, since it lacked over a fifth of the levels and it often mistook the change from one guest to another: 30 levels were 23% of the gap off on average, and mostly too high. The tests of the method as it's run here weren't blind: the calculation, and our rules for which values count, were refined after results on those cases had been seen, though nothing was fitted to them."}, "values": {"host_band_gap_eV": 0.54, "stable_charges": null, "transition_levels": [{"charges": "+1/0", "above_valence_band_eV": 0.04, "below_conduction_band_eV": 0.49}, {"charges": "0/-2", "above_valence_band_eV": null, "below_conduction_band_eV": null}, {"charges": "-2/-3", "above_valence_band_eV": 0.23, "below_conduction_band_eV": 0.31}]}}}, "explaining_quantities": {"about": "These are for the first supercell, and the charges that came out stable, except those whose energy is only an estimate. Each functional relaxes from the last one's structure, and stops once it's predicted to gain under 8 meV more (16 in r²SCAN, after its first step), so distances may be a few hundredths of an Å off its own minimum, or still the last one's. One k-point can split bonds that should be equal, by as much as 6% for a soft centre in a narrow gap, and so a splitting of that size doesn't show a real distortion. A guest's move off its site may be false too. Orbitals are Kohn–Sham ones at the supercell's one k-point, which misses the band edges, and count from that functional's own valence-band top with no correction for the cell's charge, so they aren't transition levels. The nearest atoms needn't all be bonded.", "host_band_edges_on_r²SCAN+rVV10's_structure_with_the_mean_potentials_aligned": {"r²SCAN+rVV10": {"valence_band_top_eV": 0.0, "conduction_band_bottom_eV": 0.52}, "HSE06": {"valence_band_top_eV": -0.11, "conduction_band_bottom_eV": 0.61}}, "host_static_permittivity_in_r²SCAN_principal_values": [39.2, 105.8, 105.8], "r²SCAN+rVV10": {"moments_and_shares": "within VASP's atomic spheres", "nearest_atoms_of_the_replaced_atom_Å": {"Te": [2.8, 2.86, 2.86, 3.17, 3.18, 3.23]}, "by_charge": {"0": {"is_settled": false, "nearest_atoms_Å": {"Te": [2.7, 2.76, 2.76, 2.89, 2.89, 2.9]}, "guest_off_its_site_Å": 0.24, "largest_move_of_a_host_atom_Å": 0.28, "the_cell's_moment_μB": 1, "highest_filled_orbital": {"eV": -0.05, "percent_on_the_guest": 40}, "lowest_empty_orbital": {"eV": 0.25, "percent_on_the_guest": 37}}, "-3": {"is_settled": false, "nearest_atoms_Å": {"Ge": [2.43, 2.46, 2.58], "Te": [2.59, 2.78, 2.85, 2.93]}, "guest_off_its_site_Å": 2.93, "largest_move_of_a_host_atom_Å": 0.43, "the_cell's_moment_μB": 0, "highest_filled_orbital": {"eV": -0.24, "percent_on_the_guest": 20}, "lowest_empty_orbital": {"eV": 0.74, "percent_on_the_guest": 1}}}}, "HSE06": {"moments_and_shares": "Hirshfeld's and Voronoi's, in our DFT code", "nearest_atoms_of_the_replaced_atom_Å": {"Te": [2.8, 2.86, 2.86, 3.18, 3.18, 3.23]}, "by_charge": {"+1": {"is_settled": false, "nearest_atoms_Å": {"Te": [2.67, 2.67, 2.67, 2.79, 2.79, 2.89]}, "guest_off_its_site_Å": 0.3, "largest_move_of_a_host_atom_Å": 0.36, "the_cell's_moment_μB": 0, "highest_filled_orbital": {"eV": -0.48, "percent_on_the_guest": 3}, "lowest_empty_orbital": {"eV": 0.48, "percent_on_the_guest": 21}}, "-1": {"is_settled": false, "nearest_atoms_Å": {"Ge": [2.39, 2.7, 2.71], "Te": [2.64, 2.69, 2.69, 2.96]}, "guest_off_its_site_Å": 2.77, "largest_move_of_a_host_atom_Å": 0.33, "the_cell's_moment_μB": 0, "highest_filled_orbital": {"eV": -0.33, "percent_on_the_guest": 19}, "lowest_empty_orbital": {"eV": 0.5, "percent_on_the_guest": 20}}, "-2": {"is_settled": false, "nearest_atoms_Å": {"Ge": [2.44, 2.63, 2.64], "Te": [2.66, 2.71, 2.71, 2.95]}, "guest_off_its_site_Å": 2.73, "largest_move_of_a_host_atom_Å": 0.26, "the_cell's_moment_μB": 1, "moment_on_the_guest_μB": 0.4, "highest_filled_orbital": {"percent_on_the_guest": 15}, "lowest_empty_orbital": {"eV": 0.55, "percent_on_the_guest": 21}}, "-3": {"is_settled": false, "nearest_atoms_Å": {"Ge": [2.42, 2.44, 2.55], "Te": [2.57, 2.77, 2.82, 2.96]}, "guest_off_its_site_Å": 2.93, "largest_move_of_a_host_atom_Å": 0.42, "the_cell's_moment_μB": 0, "highest_filled_orbital": {"eV": -0.3, "percent_on_the_guest": 14}, "lowest_empty_orbital": {"eV": 1.08, "percent_on_the_guest": 1}}}}, "DD-RSH-CAM": {"moments_and_shares": "Hirshfeld's and Voronoi's, in our DFT code", "nearest_atoms_of_the_replaced_atom_Å": {"Te": [2.81, 2.87, 2.87, 3.17, 3.17, 3.22]}, "by_charge": {"+1": {"is_settled": false, "nearest_atoms_Å": {"Te": [2.67, 2.67, 2.68, 2.79, 2.8, 2.9]}, "guest_off_its_site_Å": 0.28, "the_cell's_moment_μB": 0, "highest_filled_orbital": {"eV": -0.48, "percent_on_the_guest": 2}, "lowest_empty_orbital": {"eV": 0.31, "percent_on_the_guest": 20}}, "0": {"is_settled": false, "nearest_atoms_Å": {"Te": [2.66, 2.76, 2.77, 2.86, 2.91, 2.92]}, "guest_off_its_site_Å": 0.19, "largest_move_of_a_host_atom_Å": 0.28, "the_cell's_moment_μB": 1, "moment_on_the_guest_μB": 0.74, "highest_filled_orbital": {"eV": -0.36, "percent_on_the_guest": 15}, "lowest_empty_orbital": {"eV": 0.26, "percent_on_the_guest": 21}}, "-2": {"is_settled": false, "nearest_atoms_Å": {"Ge": [2.45, 2.64, 2.65], "Te": [2.67, 2.7, 2.71, 2.94]}, "guest_off_its_site_Å": 2.73, "largest_move_of_a_host_atom_Å": 0.25, "the_cell's_moment_μB": 1, "moment_on_the_guest_μB": 0.48, "highest_filled_orbital": {"eV": -0.2, "percent_on_the_guest": 12}, "lowest_empty_orbital": {"eV": 0.43, "percent_on_the_guest": 20}}, "-3": {"is_settled": false, "nearest_atoms_Å": {"Ge": [2.42, 2.45, 2.57], "Te": [2.56, 2.77, 2.84, 2.92]}, "guest_off_its_site_Å": 2.93, "largest_move_of_a_host_atom_Å": 0.4, "the_cell's_moment_μB": 0, "highest_filled_orbital": {"eV": -0.31, "percent_on_the_guest": 9}, "lowest_empty_orbital": {"eV": 0.75, "percent_on_the_guest": 1}}}}}, "structure": {"host": {"relaxed_in": "r²SCAN+rVV10", "relaxed_by": "our DFT code", "cell": {"a": 4.171, "c": 10.808}, "sites": [["Ge", "3a", 0, 0, 0], ["Te", "3a", 0, 0, 0.4678]], "starting_structure": "a calculated one from the Materials Project"}, "defect_in_r²SCAN+rVV10": {"supercell_vectors_Å": [[0.0, 0.0, -10.808], [10.428, 6.021, -3.603], [0.0, -12.042, -3.603]], "the_16_nearest_atoms_from_the_guest_by_charge_Å": {"0, not settled": [["Te", -1.9, -1.1, 1.56], ["Te", 1.97, -1.13, 1.57], ["Te", 0.01, 2.27, 1.57], ["Te", 1.96, 1.13, -1.79], ["Te", -2.0, 1.14, -1.76], ["Te", -0.01, -2.3, -1.76], ["Ge", -0.06, 2.39, -3.35], ["Ge", 2.04, -1.24, -3.35], ["Ge", 4.13, -0.05, 0.21], ["Ge", 2.03, 3.6, 0.21], ["Ge", -2.12, -1.22, -3.38], ["Ge", -2.12, 3.59, 0.23], ["Ge", 2.05, -3.63, 0.23], ["Ge", -4.2, -0.01, 0.21], ["Ge", -2.1, -3.64, 0.21], ["Ge", 2.03, 1.17, 3.83]], "-3, not settled": [["Ge", -0.29, 2.22, -0.93], ["Ge", 1.76, -1.49, -0.87], ["Ge", -0.28, -0.21, 2.55], ["Te", 2.13, 1.13, 0.94], ["Te", -2.47, 1.0, 0.81], ["Te", -0.27, -2.74, 0.76], ["Te", -0.39, -0.32, -2.89], ["Te", -0.22, 4.57, 0.77], ["Ge", 1.77, 3.32, 2.8], ["Te", 1.8, 3.33, -2.84], ["Ge", 3.83, -0.28, 2.82], ["Ge", 4.08, 2.27, -1.0], ["Te", 3.93, -2.61, 0.78], ["Te", 3.86, -0.25, -2.83], ["Ge", 1.69, 0.89, -4.45], ["Ge", -2.45, 3.22, 2.67]]}}}, "notes": {"on all the methods": ["Charges from +3 to −3 were calculated, in a supercell of 50 atoms whose images lie 10.8 Å apart. There, at one mean-value k-point, away from Γ, VASP relaxed 94 defect structures with PBEsol, and then, with r²SCAN+rVV10, the best at each charge that the defect held. A relaxation stops, often at its first step in the second functional, once it is predicted to gain under 4 meV more in the first or 8 meV in the second (16 after its first step), and that gain is counted. One that runs out of steps may have up to 50 meV left. The size correction (after Kumagai and Oba) uses a static permittivity of 39 to 106 by axis. Of the structures in PBEsol, 44 began from random distortions, at charges of +1, 0, −1, −2 and −3, and one of these came to no usable end. Where PBEsol left other forms near the best there, the lowest few were relaxed in r²SCAN+rVV10 too. Last, five in PBEsol began from the best structure of a nearby charge. That stage, with its finds carried to nearby charges, lowered the first supercell's own state by 0.13 eV at −3.", "Only the nearest neighbours are listed, so longer bonds may be left out.", "Every value leaves out spin–orbit coupling, which in r²SCAN+rVV10 narrows the host's gap by 0.10 eV (20%).", "The host was relaxed with its symmetry kept. On a coarser k-mesh that both codes took, VASP's gap with the supercell's PAW files differs from our DFT code's in HSE06 by −0.020 eV (−2.7%), and in DD-RSH-CAM by +0.030 eV (+5.5%).", "DD-RSH-CAM's share of exact exchange comes from the electronic permittivity in r²SCAN, and wasn't made self-consistent. Fitted to the screening in the random-phase approximation on r²SCAN's bands, its inverse range is 1.21 Å⁻¹.", "The search can still miss a lower structure. In 91 settled defects of a random sample, twelve further random starting structures at each charge that they held lowered the least energy at some Fermi level by over 0.1 eV in 11, in r²SCAN's first supercell. The median of those falls was 0.4 eV (17% of the gap), and the largest 1.9 eV. Counting unstable charges too, 27 of 424 states fell by over 0.1 eV. This record's values include no such further random structures.", "At a charge of −3, the stage with random starts replaced the search's earlier state, for a gain of under 0.5 eV. That earlier state didn't go on to any larger supercell or hybrid, where it could be the lower. ", "To scale any error here, 0.1 eV is 14% of this crystal's gap in HSE06. The tests and other runs of ours that the methods' notes cite mostly used earlier builds of the programs."], "on r²SCAN+rVV10": ["Aligned by the mean electrostatic potential, HSE06's valence-band top lies 0.11 eV below r²SCAN+rVV10's, and its conduction-band bottom 0.09 eV above r²SCAN+rVV10's, whose gap is 0.52 eV with the supercell's settings. Unless it is said below, a deep level stays put while those edges move, so its depth changes by that edge's shift.", "With r²SCAN+rVV10, VASP also relaxed the states that are stable or nearly so in a larger supercell, of 100 atoms whose images lie 14.0 Å apart, and corrected them likewise. That changed their energies by −0.25 eV at +1, −0.13 eV at 0, −0.13 eV at −1, −0.12 eV at −2 and +0.04 eV at −3. In that cell they and the perfect crystal were last relaxed with four k-points in place of one, which by itself changed their energies by up to 0.07 eV, except that a state with a trapped or a widely spread carrier kept one, and takes that change from a state without it. One k-point had distorted the perfect crystal there, by 0.06 Å (root mean square), which the four undid. The first supercell keeps such a distortion, of 0.04 Å in r²SCAN+rVV10, so its structures are less sure. The results include those changes, while the structures and the relaxation that follows a capture are the first cell's. Any other charge takes the change of the nearest one that was repeated. Counting from the valence-band top, the first cell alone gave (0/−3) at 0.20 eV. Not all of that is settled.", "It isn't clear whether one of its orbitals shifts with a band edge from r²SCAN to HSE06, which leaves its donor level and its acceptor level unsettled.", "At a charge of 0, with one unpaired electron and 62% of the atoms' spin on one Rh, it has 6 Te at 2.70 to 2.90 Å, where Ge had 6 Te at 2.81 to 3.23 Å. At a charge of −3, it has 3 Ge at 2.43 to 2.58 Å and 4 Te at 2.59 to 2.93 Å, where Ge had 6 Te at 2.81 to 3.23 Å (of which 3 Te are now 5.16 to 5.35 Å away), and lies 2.9 Å off the site.", "At a charge of −1 it or the atoms near it can rearrange, but the best such structure that was found misses being stable by 0.22 eV where it comes nearest: it has 3 Ge at 2.40 to 2.69 Å and 4 Te at 2.67 to 2.97 Å, where Ge had 6 Te at 2.81 to 3.23 Å (of which 3 Te are now 5.21 to 5.48 Å away), and lies 2.8 Å off the site.", "The following capture's numbers are only for information, and aren't settled, since the energy of one of its two charges isn't. At a charge of −1 the defect can capture a hole from the valence-band top, which frees 0.47 eV. The atoms then rearrange, by 31.4 amu^½ Å in mass-weighted distance, and give 0.35 eV to phonons, so the emission peaks at 0.12 eV. An atom moves by 1.5 Å or more, even to the nearest copy of the final structure. By the forces that set off that motion, the phonons' mean energy is 8 meV, and so the Huang–Rhys factor is 43. That makes the band 0.13 eV wide at half its height in the cold, and 0.32 eV at 300 K. The two states' parabolas cross 0.01 eV up, which is the classical barrier to capture without light. Any error in HSE06's gap passes into these energies. This capture is at the level (0/−1), 0.47 eV above the valence-band top and 0.25 eV below the conduction-band bottom. That isn't among the levels above, since the state at a charge of −1 misses being stable by 0.22 eV where it comes nearest. In that state, it has 3 Ge at 2.40 to 2.69 Å and 4 Te at 2.67 to 2.97 Å, where Ge had 6 Te at 2.81 to 3.23 Å (of which 3 Te are now 5.21 to 5.48 Å away), and lies 2.8 Å off the site.", "Where Rh has a partly filled d or f shell, its levels are less sure, since r²SCAN misplaces such a shell. No sure result came of the search for a distortion that traps a hole at a charge of −1, so a lower state at a charge of 0 may have been missed.", "These further numbers aren't settled. A state at a charge of +1 isn't counted, since a carrier is too loosely held for this method to be trusted on its energy. If it is counted, then by r²SCAN+rVV10's own states, at +1, 0, −1, −2 and −3, (+1/0) lies 0.05 eV above the valence-band top. A carrier in a wide orbital is counted from its band edge there, and moves with it from r²SCAN to HSE06. The energy of so spread a hole depends on the cell. At its one k-point, the perfect crystal's highest filled level lies 0.40 eV below the valence-band top.", "The closed shell at a charge of −1 came out unstable beside a stable open one, from whose structure it may not have been started. So a lower form or spin of it may have been missed, and its energy and levels aren't settled. That charge may be the lowest in mid-gap, so the energy there isn't settled.", "These numbers aren't settled, and are only for information. The charges that came out stable are 0 and −3. With the Fermi level at the valence-band top, the formation energy came out at 2.44 eV at a charge of −1. Counted from the valence-band top, the runs put the level (0/−3) at 0.26 eV. In mid-gap the formation energy came out at 1.66 eV.", "The chemical potentials rest on energies at 0 K in r²SCAN+rVV10, by our DFT code, of the elements, the host and any competing phases, each relaxed within its symmetry and searched for lower magnetic states in small cells. Those phases were picked from lists of known and predicted crystals by earlier calculations and learned potentials' estimates, so one may have been missed. Unmeasured cells that seem to be only the host with a little of the guest weren't counted.", "The potentials depend on a compound of which our lists have no measured structure. If it isn't really so stable, the defect would usually cost less.", "At a charge of −3 it has moved so far that it is really an interstitial beside a vacancy."], "on HSE06": ["Our DFT code then relaxed the perfect cell and seven of the defect's structures in HSE06, on the same lattice but without dispersion forces. The perfect cell's atoms moved by up to 0.01 Å, which gained 0.01 eV, and the defect's structures were given the same moves beforehand. The valence-band top and the gap of 0.72 eV are HSE06's by our DFT code for the crystal's own cell, whose atoms were relaxed likewise, but on a k-mesh and with its symmetry kept. That hardly changed the gap.", "The study in r²SCAN has these doubts. The closed shell at a charge of −1 came out unstable beside a stable open one, from whose structure it may not have been started. So a lower form or spin of it may have been missed, and its energy and levels aren't settled. That charge may be the lowest in mid-gap, so the energy there isn't settled. The hybrid started only from its structures and what those became in the other hybrid, so a level beside a charge of −1 isn't settled here either.", "At each structure's end our DFT code searched for a lower electronic state, with the net spin free. The atoms were held in that search, so it can miss a state that is lower only once they have moved. For the states that count it found none more than 0.03 eV lower.", "At a charge of −1 the defect was also relaxed from the structure and spin that it has in DD-RSH-CAM, which gave no clearly lower state that it holds tightly.", "With r²SCAN+rVV10, VASP also relaxed the states that are stable or nearly so in a larger supercell, of 100 atoms whose images lie 14.0 Å apart, and corrected them likewise. That changed their energies by −0.25 eV at +1, −0.13 eV at 0, −0.13 eV at −1, −0.12 eV at −2 and +0.04 eV at −3. In that cell they and the perfect crystal were last relaxed with four k-points in place of one, which by itself changed their energies by up to 0.07 eV, except that a state with a trapped or a widely spread carrier kept one, and takes that change from a state without it. One k-point had distorted the perfect crystal there, by 0.06 Å (root mean square), which the four undid. The first supercell keeps such a distortion, of 0.04 Å in r²SCAN+rVV10, so its structures are less sure. HSE06 wasn't run in that cell, and its energies at those charges are given the same changes. Any other charge takes the change of the nearest one that was repeated.", "As the Fermi level rises through the gap, the defect's charge seems to go from +1 to −1, then −2, then −3. (+1/−1) isn't settled, and came out 0.22 eV above the valence-band top and 0.50 eV below the conduction-band bottom. It takes more than one electron at once, but there the charge 0 lies 0.00 eV higher, so near that a negative U isn't shown. (−1/−2) isn't settled, and came out 0.25 eV above the valence-band top and 0.47 eV below the conduction-band bottom. (−2/−3) lies 0.29 eV above the valence-band top and 0.43 eV below the conduction-band bottom.", "Counting from the valence-band top, the study from r²SCAN+rVV10's energies, in the same gap, has (0/−3) at 0.26 eV. Not all of that study's levels are settled.", "At a charge of +1, it has 6 Te at 2.67 to 2.89 Å, where Ge had 6 Te at 2.81 to 3.24 Å, and lies 0.3 Å off the site. At a charge of −1, it has 3 Ge at 2.39 to 2.71 Å and 4 Te at 2.64 to 2.96 Å, where Ge had 6 Te at 2.81 to 3.24 Å (of which 3 Te are now 5.23 to 5.52 Å away), and lies 2.8 Å off the site. At a charge of −2, with one unpaired electron and 40% of the atoms' spin on one Rh, it has 3 Ge at 2.44 to 2.64 Å and 4 Te at 2.66 to 2.95 Å, where Ge had 6 Te at 2.81 to 3.24 Å (of which 3 Te are now 5.25 to 5.47 Å away), and lies 2.7 Å off the site. At a charge of −3, it has 3 Ge at 2.42 to 2.55 Å and 4 Te at 2.57 to 2.96 Å, where Ge had 6 Te at 2.81 to 3.24 Å (of which 3 Te are now 5.17 to 5.37 Å away), and lies 2.9 Å off the site.", "The defect's own relaxation in HSE06 gained 0.02 eV at +1, 0.03 eV at 0, 0.04 eV at −1, 0.03 eV at −2 and 0.06 eV at −3.", "At a charge of −2 the defect can capture an electron from the conduction-band bottom, which frees 0.43 eV. The atoms then rearrange, by 32.5 amu^½ Å in mass-weighted distance, and give 0.33 eV to phonons, so the emission peaks at 0.10 eV. An atom moves by 1.5 Å or more, even to the nearest copy of the final structure. Any error in HSE06's gap passes into these energies. So this capture's relaxation may include a step from one well to another, which one pair of parabolas doesn't describe, and no phonon energy, Huang–Rhys factor, barrier or width is given. This isn't the light of a transition within Rh's own d or f shells, which wasn't calculated. By these energies so much of what the capture frees goes to phonons that it would hardly give light, so its peak is only for information. This hybrid's light, as it's calculated here, wasn't checked against measurement. This capture's relaxation rests on one k-point in the first supercell, and has no usable check on more. ", "Where Rh has a partly filled d or f shell, its levels are less sure, since its starting structures and spins come from semilocal functionals, and a hybrid too can misplace such a shell. No sure result came of the search for a distortion that traps a hole at a charge of −1, so a lower state at a charge of 0 may have been missed.", "At a charge of −1, −2 and −3 it has moved so far that it is really an interstitial beside a vacancy."], "on DD-RSH-CAM": ["Our DFT code then relaxed the perfect cell and six of the defect's structures in DD-RSH-CAM, on the same lattice but without dispersion forces. The perfect cell's atoms moved by up to 0.01 Å, which gained 0.01 eV, and the defect's structures were given the same moves beforehand. The valence-band top and the gap of 0.54 eV are DD-RSH-CAM's by our DFT code for the crystal's own cell, whose atoms were relaxed likewise, but on a k-mesh and with its symmetry kept. That narrowed the gap by 0.01 eV. DD-RSH-CAM's share of exact exchange falls from 100% at short range to 3% at long range, which is the inverse of the crystal's electronic permittivity, and is half way between at 0.4 Å.", "The study in r²SCAN has these doubts. The closed shell at a charge of −1 came out unstable beside a stable open one, from whose structure it may not have been started. So a lower form or spin of it may have been missed, and its energy and levels aren't settled. That charge may be the lowest in mid-gap, so the energy there isn't settled. The hybrid started only from its structures, so a level beside a charge of −1 isn't settled here either.", "At each structure's end our DFT code searched for a lower electronic state, with the net spin free. The atoms were held in that search, so it can miss a state that is lower only once they have moved. For the states that count it found none more than 0.03 eV lower.", "With r²SCAN+rVV10, VASP also relaxed the states that are stable or nearly so in a larger supercell, of 100 atoms whose images lie 14.0 Å apart, and corrected them likewise. That changed their energies by −0.25 eV at +1, −0.13 eV at 0, −0.13 eV at −1, −0.12 eV at −2 and +0.04 eV at −3. In that cell they and the perfect crystal were last relaxed with four k-points in place of one, which by itself changed their energies by up to 0.07 eV, except that a state with a trapped or a widely spread carrier kept one, and takes that change from a state without it. One k-point had distorted the perfect crystal there, by 0.06 Å (root mean square), which the four undid. The first supercell keeps such a distortion, of 0.04 Å in r²SCAN+rVV10, so its structures are less sure. DD-RSH-CAM wasn't run in that cell, and its energies at those charges are given the same changes. Any other charge takes the change of the nearest one that was repeated.", "As the Fermi level rises through the gap, the defect's charge seems to go from +1 to 0, then −2, then −3. (+1/0) lies 0.04 eV above the valence-band top and 0.49 eV below the conduction-band bottom. (0/−2) isn't settled, and came out 0.20 eV above the valence-band top and 0.33 eV below the conduction-band bottom. It takes more than one electron at once, but there the charge −1 lies 0.08 eV higher, so near that a negative U isn't shown. (−2/−3) lies 0.23 eV above the valence-band top and 0.31 eV below the conduction-band bottom.", "Counting from the valence-band top, the study from r²SCAN+rVV10's energies, in HSE06's gap of 0.7 eV, has (0/−3) at 0.26 eV. That puts (0/−3) 0.46 eV below HSE06's conduction-band bottom. Not all of that study's levels are settled.", "At a charge of +1, it has 6 Te at 2.67 to 2.90 Å, where Ge had 6 Te at 2.82 to 3.22 Å, and lies 0.3 Å off the site. At a charge of 0, with one unpaired electron and 65% of the atoms' spin on one Rh, it has 6 Te at 2.66 to 2.92 Å, where Ge had 6 Te at 2.82 to 3.22 Å. At a charge of −2, with one unpaired electron and 48% of the atoms' spin on one Rh, it has 3 Ge at 2.45 to 2.65 Å and 4 Te at 2.67 to 2.94 Å, where Ge had 6 Te at 2.82 to 3.22 Å (of which 3 Te are now 5.23 to 5.45 Å away), and lies 2.7 Å off the site. At a charge of −3, it has 3 Ge at 2.42 to 2.57 Å and 4 Te at 2.56 to 2.92 Å, where Ge had 6 Te at 2.82 to 3.22 Å (of which 3 Te are now 5.19 to 5.38 Å away), and lies 2.9 Å off the site.", "The defect's own relaxation in DD-RSH-CAM gained 0.01 eV at +1, 0.02 eV at 0, 0.05 eV at −1, 0.02 eV at −2 and 0.02 eV at −3.", "The following capture's numbers are only for information, and aren't settled, since one of its two states isn't counted as stable. At a charge of −1 the defect can capture a hole from the valence-band top, which frees 0.28 eV. The atoms then rearrange, by 29.9 amu^½ Å in mass-weighted distance, and give 0.51 eV to phonons, which is more than that, so it gives off no light. An atom moves by 1.5 Å or more, even to the nearest copy of the final structure. Any error in DD-RSH-CAM's gap passes into these energies. So this capture's relaxation may include a step from one well to another, which one pair of parabolas doesn't describe, and no phonon energy, Huang–Rhys factor, barrier or width is given. This capture is at the level (0/−1), 0.28 eV above the valence-band top and 0.26 eV below the conduction-band bottom. That isn't among the levels above, since the state at a charge of −1 misses being stable by 0.08 eV where it comes nearest. In that state, with two unpaired electrons and 49% of the atoms' spin on one Rh, it has 3 Ge at 2.66 Å and 4 Te at 2.70 to 2.76 Å, where Ge had 6 Te at 2.82 to 3.22 Å (of which 3 Te are now 5.33 Å away), and lies 2.7 Å off the site.", "Where Rh has a partly filled d or f shell, its levels are less sure, since its starting structures and spins come from semilocal functionals, and a hybrid too can misplace such a shell. No sure result came of the search for a distortion that traps a hole at a charge of −1, so a lower state at a charge of 0 may have been missed.", "The level (+1/0) lies so near the valence-band top that the charge +1 may not be stable.", "At a charge of −2 and −3 it has moved so far that it is really an interstitial beside a vacancy."]}, "run_times": ["HSE06 single point, with a search for lower states, in our DFT code, 2 runs (50 atoms): 9 to 11 s each on one H200.", "HSE06 relaxation, with a search for lower states, in our DFT code, 8 runs (50 atoms): 15 to 27 s each on one H200.", "HSE06 band edges of the host in our DFT code, 2 runs (2 atoms): 7 to 10 s each on 16 vCPUs (AMD EPYC).", "HSE06 relaxation of the host's own cell in our DFT code (2 atoms): 12 s on 8 vCPUs (AMD EPYC).", "DD-RSH-CAM single point, with a search for lower states, in our DFT code, 2 runs (50 atoms): 23 to 24 s each on one H200.", "DD-RSH-CAM relaxation, with a search for lower states, in our DFT code, 7 runs (50 atoms): 12 to 39 s each on one H200.", "DD-RSH-CAM band edges of the host in our DFT code, 2 runs (2 atoms): 10 to 13 s each on 16 vCPUs (AMD EPYC).", "DD-RSH-CAM relaxation of the host's own cell in our DFT code (2 atoms): 9 s on 8 vCPUs (AMD EPYC).", "HSE06 single point of a reference in our DFT code, 2 runs (1 to 2 atoms): 16 to 18 s each on 8 vCPUs (AMD EPYC).", "r²SCAN+rVV10 single point, with a search for lower states, in our DFT code, 3 runs (50 atoms): 44 to 140 s each on 8 vCPUs (AMD EPYC, Intel Xeon).", "r²SCAN+rVV10 single point of a reference in our DFT code, 2 runs (1 to 2 atoms): 3 s each on 8 vCPUs (AMD EPYC)."]}